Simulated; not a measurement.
{"formula": "AuGeSi", "space_group": "Pmm2", "property": "band gap", "method": {"name": "HSE06, without phonons or spin–orbit coupling, but for the values that name the coupling", "program": "dft", "known_error": "In our tests HSE06 closed several narrow gaps, of up to 0.3 eV, and an optical one of 0.75 eV. A zero can also be false where the real crystal has a lower symmetry."}, "structure": {"cell": {"a": 3.94, "b": 3.904, "c": 8.822}, "sites": [["Au", "1a", 0, 0, 0], ["Au", "1c", 0.5, 0, 0.2099], ["Ge", "1a", 0, 0, 0.3785], ["Ge", "1b", 0, 0.5, 0.542], ["Si", "1c", 0.5, 0, 0.8495], ["Si", "1d", 0.5, 0.5, 0.6996]], "relaxed_in": "r²SCAN", "starting_structure": "a calculated one from the Alexandria database"}, "values": {"band_gap_eV": 0.0, "band_gap_with_spin_orbit_eV": 0.0}, "ground_state": {"method": "r²SCAN", "program": "dft", "energy_above_hull_meV_per_atom": 84, "band_gap_eV": 0.0, "band_gap_with_spin_orbit_eV": 0.0, "magnetic_order": "none"}, "notes_on_the_results": {"notes": ["When HSE06 is made self-consistent with spin–orbit coupling, there is still no gap."]}, "run_times": {"this_property": ["HSE06 single point with band energies (6 atoms, 147 k-points, bands at 9 k-points): 33 s on 16 vCPUs (Intel Xeon).", "r²SCAN+SOC single point with band energies (6 atoms, 196 k-points, with a search for the band edges over many further k-points): 19 s on 16 vCPUs (Intel Xeon).", "HSE06+SOC single point with band energies (6 atoms, 147 k-points, bands at 3 k-points): 4.9 min on 16 vCPUs (Intel Xeon).", "Together these used 93 vCPU-minutes."]}}